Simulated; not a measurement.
{"formula": "KNaPuCl6", "space_group": "P-31c", "property": "effective masses", "method": {"name": "r²SCAN+rVV10 without spin–orbit coupling or phonons, as the bare bands' conductivity masses, averaged over each edge's carriers at 300 K", "program": "The DFT code and BoltzTraP2 26.3.1"}, "notes": ["A carrier's mass is the harmonic mean over directions.", "The distance to the next band is the least at one k-point, among the states within 0.1 eV of the edge.", "The masses are averaged over magnetic domains.", "A density-of-states mass is that of one band with both spins which would hold as many carriers.", "The moments are held in their order, which a real crystal may have lost at 300 K. Another order, even of nearly the same energy, can halve or double a heavy mass.", "Values are capped at 50 mₑ. A heavier mass is only rough, and the interpolation's noise can make it far too light.", "In reality an actinide's 5f bands are much changed by spin–orbit coupling and by correlation, which are left out, so the figures for any edge that is made of them are only a rough guide.", "The remaining notes are on the crystal's structure and ground state.", "A partly filled 5f shell has several states in r²SCAN, and a calculation can end in one that is up to 0.1 eV per atom above the lowest, with another gap and another ranking of the magnetic orders.", "r²SCAN puts the filled 5f levels of plutonium too high and the empty ones too low, so the real gap may be much wider than r²SCAN's, as it was by 1.5 to 2 eV in our tests of three dioxides.", "r²SCAN+rVV10 can choose the wrong magnetic order, or give one to a crystal that really has none."], "caution": "Some of these results are doubtful; see the notes after them.", "structure": {"cell": {"a": 7.035, "c": 12.753}, "sites": [["K", "2b", 0, 0, 0], ["Na", "2c", "1/3", "2/3", 0.25], ["Pu", "2d", "2/3", "1/3", 0.25], ["Cl", "12i", 0.0179, 0.3739, 0.6341]], "relaxed_in": "r²SCAN+rVV10", "starting_structure": "a calculated one from the Alexandria database"}, "values": {"electron_mass_mₑ": "over 50", "electron_masses_by_direction_mₑ": {"in the ab plane": "over 50", "along c": "over 50"}, "electron_density_of_states_mass_mₑ": 17, "effective_density_of_conduction_states_at_300_K_per_cm3": 1.8e+21, "conduction_bottom_at": "M", "distance_to_the_next_conduction_band_of_its_spin_eV": 0.0, "distance_to_the_conduction_bottom_of_the_other_spin_eV": 1.02, "hole_mass_mₑ": 9.9, "hole_masses_by_direction_mₑ": {"in the ab plane": 8.1, "along c": 18}, "hole_density_of_states_mass_mₑ": 4.5, "effective_density_of_valence_states_at_300_K_per_cm3": 2.4e+20, "valence_top_at": "Γ", "distance_to_the_next_valence_band_of_its_spin_eV": 0.0, "distance_to_the_valence_top_of_the_other_spin_eV": 0.78}, "ground_state": {"method": "r²SCAN+rVV10", "program": "dft", "energy_above_hull_meV_per_atom": 10, "magnetic_order": "ferromagnetic", "kind_of_order_is_decided_in_this_method": false}, "notes_on_the_results": {"notes": ["Electrons, whose edge lies at M: 53 mₑ in the ab plane and 850 along c, with a harmonic mean of 77. Their density-of-states mass, that of one band with both spins which would hold as many carriers as all their valleys do, is 17.5 mₑ. At the edge's own wavevector, the next band of its spin lies 0.01 eV higher. Among the states within 0.1 eV of the edge, that vertical distance falls to zero. The other spin's edge lies about 1.02 eV higher.", "The gap of these bands, 1.21 eV, is well under HSE06's, 2.88, so their edges may be other states than the real ones, or have other shapes.", "The remaining notes are on the crystal's structure and ground state.", "The ground state's moments on plutonium are the spins alone, without the orbital moments that spin–orbit coupling brings. The real moments on plutonium, and their order, may be quite different, or they may vanish.", "The magnetic order is undecided, since the lowest states are too close to rank with confidence.", "A distortion to a lower symmetry strains the crystal by up to 1.3% and shifts atoms by up to 0.05 Å, which is averaged out in the structure that is given."], "on_the_method": {"known_error": "We have no test on magnets or on bands as narrow as its electrons' and holes', whose masses depend strongly on the functional, and whose real carriers often hop as small polarons."}}, "run_times": {"this_property": ["r²SCAN+rVV10 single point with band energies, 5 runs (18 atoms, 75 k-points, spin-polarised): from 56 s (bands at 1 k-point) to 5.3 min (bands at 320 k-points) on 16 vCPUs, summing to 14 min.", "BoltzTraP2, band interpolation and Boltzmann transport (18 atoms, 13 bands, 84 irreducible k-points): 4 s on 4 vCPUs (Intel Xeon).", "Together these used 3.6 vCPU-hours."]}}